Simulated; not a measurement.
{"series": "Knocking the modifier's own atom off bare TiN(100), along the normal (12 in the cell, or 16.8 per nm²)", "what_changes": "the modifier, and with it the site", "about": "These values are gathered from the members' own records, and the series may have further members that aren't given here. A pair of members is compared in the methods that have both. The methods disagree on it if two put it in opposite orders, each by more than any stated margin, and it's otherwise too close to tell if one is within that margin. Signs are counted likewise. A percentage is null where the mean size is within the margin. Agreement between methods doesn't show that they're right.", "quantities": [{"quantity": "the least kick that takes it off, in eV", "methods_and_checks": ["Molecular dynamics in r²SCAN in VASP, on few k-points, with each threshold found to within 3%. Where surfaces are compared, each has one site, chosen for its few bonds to the host, and beside a foreign atom if any is. It needn't be the easiest site. A group's atoms all get the same velocity, and the threshold for a recoil of just one of them could be quite different. A sample was searched again in other functionals. Three thresholds in r²SCAN were checked against electron-beam damage. A threshold's largest part is the energy to free an atom, which was checked by 24 elements' cohesive energies, without zero-point or spin–orbit terms. In r²SCAN those are a mean of 0.36 eV (6%) off, and the differences between elements 0.51 eV (25%), of which 94% have the right sign. The three thresholds meet the marks that were set beforehand, and those differences miss theirs, of 20%. Neither check has a surface of this sort, so it's unchecked."], "members": [{"member": "added Cl: Cl from atom 67, with 1 bond to Ti", "note": "The search stopped early, as it reached its limit of trials. Every kick that was tried took the Cl off, down to 0.4978 eV. Its own record lists doubts."}, {"member": "added F: F from atom 42, with 1 bond to Ti", "note": "The modifier has parted the slab's top layers from the rest. Its own record lists doubts.", "r²SCAN": 5.81}, {"member": "added O: O from atom 68, with 2 bonds to Ti", "r²SCAN": 10.1}]}, {"quantity": "the frozen removal energy, in eV", "methods_and_checks": ["In VASP, on few k-points. The energy to take the kicked atoms far away with every atom frozen, theirs and the slab's, as single points on the r²SCAN structure. The slab and the free atoms are each neutral, and each the lowest that a few starting spins led to. The other methods start from r²SCAN's electronic states, and only rVV10 has long-range dispersion. Nothing relaxes, so it's more than a desorption energy. It can't be measured."], "members": [{"member": "added Cl: Cl from atom 67, with 1 bond to Ti", "note": "Its own record lists doubts.", "r²SCAN": 4.03, "r²SCAN+rVV10": 4.21, "PBEsol": 4.21, "RPBE": 3.57}, {"member": "added F: F from atom 42, with 1 bond to Ti", "note": "Its own record lists doubts.", "r²SCAN": 5.58, "r²SCAN+rVV10": 5.65, "PBEsol": 5.72, "RPBE": 5.17}, {"member": "added O: O from atom 68, with 2 bonds to Ti", "r²SCAN": 8.65, "r²SCAN+rVV10": 8.74, "PBEsol": 9.0, "RPBE": 8.07}], "agreement": {"margin": 0.1, "all methods": {"on_each_member's_sign": {"agree": 3, "disagree": 0}, "on_each_pair's_order": {"agree": 3, "disagree": 0}}, "r²SCAN+rVV10 against r²SCAN": {"on_each_member's_sign": {"agree": 3, "disagree": 0}, "on_each_pair's_order": {"agree": 3, "disagree": 0}, "mean_difference": 0.113, "mean_absolute_difference_as_percent_of_the_mean_size": 1.9, "mean_absolute_difference_in_changes_between_members_as_percent_of_their_mean_size": 2.4}, "PBEsol against r²SCAN": {"on_each_member's_sign": {"agree": 3, "disagree": 0}, "on_each_pair's_order": {"agree": 3, "disagree": 0}, "mean_difference": 0.223, "mean_absolute_difference_as_percent_of_the_mean_size": 3.7, "mean_absolute_difference_in_changes_between_members_as_percent_of_their_mean_size": 4.5}, "RPBE against r²SCAN": {"on_each_member's_sign": {"agree": 3, "disagree": 0}, "on_each_pair's_order": {"agree": 3, "disagree": 0}, "mean_difference": -0.483, "mean_absolute_difference_as_percent_of_the_mean_size": 7.9, "mean_absolute_difference_in_changes_between_members_as_percent_of_their_mean_size": 3.7}}}]}